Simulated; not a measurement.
{"material": "amorphous Al₄₉La₃₄Ba₁₇ oxide", "family": "amorphous high-κ oxides", "design": {"base": "Al", "second": "Ba", "second_percent": 17, "third": "La", "third_percent": 34, "fourth": null, "fourth_percent": 0, "nitrogen": 0}, "nominal_atomic_percent": {"Al": 20.29, "Ba": 7.04, "La": 14.08, "O": 58.59}, "method": "One cell of this glass, which learned potentials quenched from the melt and DFT then relaxed. One cell's values scatter about the glass's. Springs kept the hot anions from pairing. So fast a quench leaves more disorder than a real glass has, and the composition may really crystallise or unmix. VASP then calculated the cells in r²SCAN+rVV10 at one k-point, without spin. A cell counts as relaxed if no force is over 0.15 eV/Å. A learned potential proposes how the ions follow a strain or a field, and directions in which it slides are pinned. That can leave one cell's modulus a fifth too high. The moduli are Voigt's averages, an upper bound. Neighbours are counted within 1.32 times the cation's usual distance to its three nearest anions, and their means are over the cations. The mean bond length averages each kind of bond's median. The formation energy is from the elements' crystals and molecules, whose runs had their own cutoff and k-meshes, with no correction. The electrons' responses are plain r²SCAN's. The spectrum is of independent electrons on a finer mesh, with the empty bands raised by HSE06's shift. Tauc's line is fitted where α is 30,000 to 200,000 per cm, and no gap is given where it ends well below the cells' lowest transitions. The index is at 633 nm, from ε∞ in a finite field, with that spectrum's dispersion.", "check_against_measurements": {"summary": "Against measurements on dense films and bulk glasses of oxides and oxynitrides, this method's mean error, and its root-mean-square error in a change, were: density 1% low and 5% (45 cases); Young's modulus 18% low and 21% (29 cases); index 1% high and 3% (34 cases); dielectric constant κ 3% low and 37% (76 cases); Tauc gap 13% low and 23% (31 cases, and 1 with no value). Over amorphous materials of all sorts, they were 1% high and 2% for 50 bond lengths, and 1% high and 13% for 53 coordination numbers. No formation energy or thermal conductivity was compared.", "properties": {"density": {"bar": "met", "least_change_taken_as_resolved": "12%"}, "Young's modulus": {"bar": "missed, with an error in a change of 21% (23% among films), against a bar of 11% and 64% for predicting no change", "least_change_taken_as_resolved": "26%"}, "refractive index": {"bar": "missed, with an error in a change of 4.1% among films, against a bar of 3.5% and 19% for predicting no change", "least_change_taken_as_resolved": "7%"}, "dielectric constant κ": {"bar": "missed, with an error in a change of 37% (45% among films), against a bar of 15% and 90% for predicting no change", "least_change_taken_as_resolved": "57%"}, "Tauc gap": {"bar": "missed, with an error in a change of 23%, against a bar of 9% and 39% for predicting no change", "least_change_taken_as_resolved": "26%"}, "mean bond length": {"bar": "missed, with an error in a change of 2.7% among films, against a bar of 2% and 22% for predicting no change", "least_change_taken_as_resolved": "4%"}, "mean coordination number": {"bar": "missed, with an error in a change of 13% (15% among films), against a bar of 10% and 69% for predicting no change", "least_change_taken_as_resolved": "17%"}}}, "known_limit": "In the comparison with measurements, five of nine films with much La or Zr had a calculated κ of 1.6 to 1.8 times the measured one, though two of LaLuO₃ had a third too little. So a rise in κ that comes from adding either may not be real.", "atoms_in_the_cell": {"Al": 20, "Ba": 7, "La": 14, "O": 58}, "density_g_per_cm3": 4.803, "youngs_modulus_gpa": 72.934, "mean_coordination": 5.366, "mean_bond_length_angstrom": 2.264, "formation_energy_ev_per_atom": -3.408, "bulk_modulus_gpa": 70.802, "shear_modulus_gpa": 27.453, "failures": [], "structure_from_the_learned_potential": {"cubic_cell_side_angstrom": 11.467, "positions_angstrom": {"Al": [[0.213, 9.318, 5.424], [6.743, 7.077, 4.406], [3.304, 11.215, 9.835], [4.206, 1.117, 5.007], [0.888, 10.636, 8.038], [6.004, 0.199, 2.748], [1.921, 4.41, 2.624], [0.712, 5.01, 7.527], [0.138, 6.293, 1.426], [5.541, 9.668, 5.483], [4.964, 8.62, 2.661], [8.349, 1.137, 4.444], [7.149, 7.091, 10.233], [4.738, 2.65, 10.261], [7.039, 2.645, 0.9], [4.832, 8.579, 8.331], [1.892, 7.771, 7.564], [9.527, 10.738, 9.647], [9.48, 0.828, 1.272], [10.118, 0.991, 7.12]], "Ba": [[3.128, 6.715, 4.634], [8.553, 4.063, 9.904], [8.163, 8.479, 7.407], [0.141, 1.649, 10.278], [6.479, 0.879, 7.708], [0.015, 9.797, 1.176], [2.855, 1.384, 1.607]], "La": [[2.361, 2.485, 7.069], [8.346, 6.642, 1.592], [2.952, 8.392, 11.209], [5.68, 3.72, 4.188], [2.255, 4.771, 10.338], [10.7, 6.405, 4.688], [8.967, 3.845, 6.367], [5.154, 5.311, 7.719], [7.105, 10.516, 11.424], [10.522, 3.448, 2.245], [8.957, 9.632, 3.796], [10.863, 7.296, 9.738], [4.92, 5.473, 1.065], [0.332, 0.924, 4.418]], "O": [[9.512, 1.335, 3.149], [9.986, 4.27, 4.27], [4.473, 8.89, 4.329], [7.136, 4.481, 7.709], [4.58, 0.932, 9.918], [8.679, 6.776, 9.425], [7.498, 2.509, 5.057], [5.516, 10.142, 1.981], [5.175, 11.347, 5.654], [6.117, 7.227, 2.733], [9.0, 2.054, 7.941], [2.493, 1.062, 5.099], [7.339, 8.29, 0.04], [3.629, 7.593, 7.495], [2.009, 4.694, 6.394], [0.79, 3.724, 8.769], [1.242, 2.883, 3.13], [0.015, 10.055, 3.816], [10.298, 9.329, 10.296], [10.591, 5.499, 7.001], [8.808, 2.541, 0.845], [4.558, 2.603, 5.944], [11.291, 1.089, 1.272], [3.738, 3.284, 0.106], [2.05, 0.326, 8.688], [10.71, 11.338, 8.434], [1.3, 6.384, 8.508], [3.623, 4.624, 2.967], [2.401, 10.86, 11.321], [10.461, 7.537, 2.255], [4.154, 9.666, 9.533], [8.946, 10.575, 1.607], [7.271, 11.343, 3.893], [0.891, 7.267, 0.127], [7.018, 8.736, 5.0], [3.709, 7.802, 1.764], [10.181, 5.42, 0.67], [6.603, 1.007, 1.324], [3.834, 6.349, 10.64], [5.75, 5.93, 5.315], [1.242, 4.559, 0.965], [6.914, 5.695, 11.268], [4.794, 1.339, 3.354], [0.692, 10.693, 6.336], [9.311, 0.283, 5.695], [7.909, 10.479, 9.077], [5.774, 9.438, 7.197], [8.396, 6.644, 4.04], [11.407, 1.996, 6.474], [9.36, 0.448, 10.906], [6.418, 2.873, 10.717], [5.984, 7.371, 8.945], [6.54, 3.913, 2.021], [1.219, 7.924, 5.917], [4.035, 3.56, 8.885], [10.078, 8.612, 5.63], [1.207, 9.016, 8.611], [0.942, 5.855, 3.051]]}}, "structure_relaxed_by_dft": {"cubic_cell_side_angstrom": 11.478, "positions_angstrom": {"Al": [[0.223, 9.331, 5.44], [6.752, 7.103, 4.417], [3.335, 11.221, 9.835], [4.21, 1.097, 4.994], [0.917, 10.662, 8.037], [6.034, 0.173, 2.74], [1.914, 4.417, 2.629], [0.688, 5.008, 7.533], [0.141, 6.284, 1.415], [5.513, 9.674, 5.513], [4.957, 8.627, 2.664], [8.35, 1.11, 4.461], [7.157, 7.078, 10.26], [4.728, 2.644, 10.267], [7.043, 2.636, 0.901], [4.835, 8.564, 8.36], [1.897, 7.771, 7.575], [9.559, 10.809, 9.637], [9.498, 0.828, 1.299], [10.161, 1.007, 7.12]], "Ba": [[3.142, 6.709, 4.642], [8.586, 4.031, 9.925], [8.161, 8.518, 7.445], [0.252, 1.619, 10.359], [6.505, 0.979, 7.674], [11.472, 9.802, 1.166], [2.86, 1.379, 1.651]], "La": [[2.342, 2.489, 7.014], [8.363, 6.645, 1.599], [2.924, 8.405, 11.23], [5.683, 3.707, 4.194], [2.234, 4.775, 10.343], [10.716, 6.435, 4.688], [8.976, 3.831, 6.375], [5.176, 5.31, 7.744], [7.138, 10.527, 11.411], [10.514, 3.461, 2.252], [8.959, 9.58, 3.803], [10.853, 7.325, 9.73], [4.917, 5.48, 1.064], [0.312, 0.9, 4.377]], "O": [[9.501, 1.357, 3.162], [9.895, 4.35, 4.235], [4.451, 8.911, 4.33], [7.141, 4.436, 7.729], [4.611, 0.927, 9.907], [8.687, 6.763, 9.447], [7.49, 2.477, 5.09], [5.525, 10.137, 1.972], [5.165, 11.356, 5.69], [6.098, 7.224, 2.754], [9.041, 2.065, 7.948], [2.492, 1.057, 5.027], [7.351, 8.291, 0.049], [3.634, 7.573, 7.514], [1.984, 4.697, 6.394], [0.76, 3.726, 8.78], [1.216, 2.901, 3.135], [0.006, 10.031, 3.819], [10.301, 9.366, 10.254], [10.585, 5.498, 6.975], [8.818, 2.542, 0.845], [4.534, 2.593, 5.934], [11.317, 1.077, 1.338], [3.695, 3.261, 0.091], [2.094, 0.335, 8.672], [10.771, 11.398, 8.45], [1.276, 6.388, 8.504], [3.622, 4.621, 2.968], [2.4, 10.906, 11.316], [10.486, 7.543, 2.23], [4.156, 9.648, 9.566], [8.963, 10.582, 1.626], [7.29, 11.321, 3.898], [0.878, 7.25, 0.101], [6.988, 8.754, 5.029], [3.707, 7.8, 1.762], [10.176, 5.406, 0.696], [6.641, 0.987, 1.319], [3.81, 6.351, 10.658], [5.803, 5.913, 5.321], [1.226, 4.584, 0.974], [6.921, 5.69, 11.303], [4.834, 1.322, 3.355], [0.694, 10.722, 6.335], [9.34, 0.29, 5.707], [7.932, 10.559, 9.076], [5.766, 9.426, 7.222], [8.429, 6.809, 4.016], [11.419, 2.024, 6.422], [9.433, 0.456, 10.944], [6.406, 2.887, 10.739], [6.0, 7.366, 8.969], [6.527, 3.886, 2.036], [1.225, 7.928, 5.924], [4.029, 3.563, 8.886], [10.096, 8.634, 5.671], [1.227, 9.036, 8.605], [0.937, 5.867, 3.061]]}}, "run_times": ["melt and quench on the learned potential PET-MAD-S 1.6 (with VASP's single points, to correct its pressure), 6 runs (99 atoms): 3,265 to 5,814 s each on 4 vCPUs (Intel Xeon).", "r²SCAN+rVV10 relaxation in VASP, 6 runs (99 atoms): 350 to 1,451 s each on 16 vCPUs (AMD EPYC, Intel Xeon).", "r²SCAN response to a field in VASP, 4 runs (99 atoms): 1,360 to 2,567 s each on 16 vCPUs (AMD EPYC, Intel Xeon).", "r²SCAN+rVV10 force constants in VASP, 4 runs (99 atoms): 725 to 2,033 s each on 16 vCPUs (AMD EPYC, Intel Xeon).", "r²SCAN+rVV10 elastic constants in VASP, 6 runs (99 atoms): 1,333 to 1,733 s each on 16 vCPUs (AMD EPYC, Intel Xeon).", "HSE06 levels in VASP, 4 runs (99 atoms): 286 to 459 s each on 16 vCPUs (AMD EPYC).", "r²SCAN optical spectrum in VASP, 4 runs (99 atoms): 929 to 1,384 s each on 16 vCPUs (AMD EPYC)."]}